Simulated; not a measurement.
{"formula": "LaIr2B2N", "space_group": "I4/mmm", "property": "Bader charges", "method": {"name": "r²SCAN, with Bader's analysis of the density", "program": "our DFT code", "known_error": "In our tests on over 100 crystals, our DFT code's and VASP's mean charges of an element differed by 0.01 e in the median, and by about 0.3 e at most, in perchlorates, where our DFT code's match a calculation with all the electrons."}, "notes": ["A Bader charge is not an oxidation state: in a salt it's usually smaller, and in an alloy it also counts how the atoms share the space.", "Our own script averages the atoms' charges, and gives any maximum of the density on a bond between two like atoms of a non-metal or metalloid to those atoms.", "Electrons between the atoms, as in an electride, count as an atom's unless the density has a maximum there.", "The values leave out spin–orbit coupling."], "structure": {"cell": {"a": 3.898, "c": 10.108}, "sites": [["La", "2a", 0, 0, 0], ["Ir", "4d", 0, 0.5, 0.25], ["B", "4e", 0, 0, 0.3537], ["N", "2b", 0, 0, 0.5]], "relaxed_in": "r²SCAN", "starting_structure": "a calculated one, made by putting other elements into a structure from the Materials Project or the Crystallography Open Database and relaxing it with the learned potential PET-OMat"}, "values": {"mean_charges_e": {"La": 1.76, "Ir": -0.68, "B": 0.87, "N": -2.13}, "mean_basin_volumes_Å3": {"La": 18.2, "Ir": 17.8, "B": 5.0, "N": 12.9}}, "ground_state": {"method": "r²SCAN", "program": "our DFT code", "energy_above_hull_meV_per_atom": 0, "magnetic_order": "none"}, "run_times": {"this_property": ["Our DFT code, r²SCAN single point with Bader charges (6 atoms, 1,125 k-points): 18 s on 4 vCPUs (AMD EPYC)."]}}